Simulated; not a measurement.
{"formula": "BiScIrO6", "space_group": "P-31c", "property": "lattice thermal conductivity", "of": {"temperature_K": 300}, "method": {"name": "the phonons' Boltzmann equation with three-phonon, four-phonon and isotope scattering but none by electrons or spins, and wave-like tunnelling between branches, on forces from r²SCAN", "program": "The DFT code, phono3py 4.13 and FourPhonon 1.3, with our own scripts for the force constants", "known_error": "In our test of r²SCAN near 300 K on 44 crystals that are bonded in three dimensions, it lay typically 13% above single crystals' measured values and 50% above polycrystals', and one in ten was off by a factor of 2. None of those was a metal or a magnet, or held hydrogen."}, "notes": ["The crystal is taken as perfectly ordered, and any mixing of its elements on one kind of site, as in a solid solution, would usually lower the conductivity, and greatly if their masses differ widely.", "The conductivity is a mean over directions, for the perfect lattice as it is at 0 K, whether or not that survives to this temperature.", "The force constants were fitted to the forces in 40 randomly displaced supercells, without the long-range forces of Born charges, which need a gap.", "In r²SCAN the crystal has no gap, or one of under 0.1 eV. Heat that electrons carry, which is most of a good metal's, is left out, and so is their scattering of phonons. In our test, InAs, InSb and black phosphorus, whose calculated gaps are under 0.1 eV, came within 13% of their measured conductivities. Cu, TiC and θ-TaN came within 15% of the lattice's part in published calculations that have that scattering, but W was 4 times as high. Al was about 2 to 3.5 times as high as published even without it. TiN, HfN, TaC and NbC, which were checked for their high values, were 4 to 9 times as high as published lattice parts.", "The strongest bonds set the cubic forces' share, which says little of a loosely held atom.", "The carriers' medians are weighted by the heat that each mode carries, and that of the free path needn't be the product of the other two. These medians follow whichever modes still carry the heat, so more scattering can raise them.", "Branches are counted from the lowest at each wavevector.", "The phonons' mesh has 405 wavevectors, and a listed mode's share of the heat is that of all its equivalent wavevectors together. The modes nearest Γ also stand for the longer waves that the mesh misses, so their shares, and those of the lowest frequencies, depend on the mesh.", "Tunnelling between branches is in the conductivity, and is left out of the shares of the heat and of the medians.", "The heat capacity and the diffusivity too are the vibrations' alone.", "The supercells' electrons are smeared by 0.2 eV, which weakens any anomaly that comes from the Fermi surface.", "Wavevectors q are in the reciprocal axes of the conventional cell.", "The vibrations are calculated without spin–orbit coupling, which can shift them with such heavy atoms.", "The remaining notes are on the crystal's structure and ground state.", "The magnetic orders were compared without spin–orbit coupling, which is strong on Ir, and can change which is lowest.", "r²SCAN can choose the wrong magnetic order, or give one to a crystal that really has none."], "caution": "Some of these results are doubtful; see the notes after them.", "values": {"conductivity_W_per_m_K": 2.3, "conductivity_by_axis_W_per_m_K": {"a": 2.4, "b": 2.4, "c": 2.3}, "isotopically_pure_conductivity_W_per_m_K": 2.4, "conductivity_in_100_nm_grains_W_per_m_K": 2.0, "conductivity_by_axis_within_one_100_nm_grain_W_per_m_K": {"a": 2.0, "b": 2.0, "c": 1.9}, "frequency_below_which_heat_is_carried_in_100_nm_grains_cm-1": {"50%": 62, "90%": 328}, "percent_of_heat_by_the_lowest_three_branches_in_100_nm_grains": 51, "lattice_thermal_diffusivity_mm2_per_s": 0.94, "isochoric_heat_capacity_MJ_per_m3_K": 2.49, "heat_carriers": {"median_free_path_nm": 9.1, "median_speed_km_per_s": 2.0, "median_lifetime_ps": 5.4, "percent_of_heat_capacity_that_carries_half_the_heat": 1.6}, "frequency_below_which_heat_is_carried_cm-1": {"50%": 52, "90%": 286}, "percent_of_heat_by_frequency_cm-1": {"0 to 50": 43, "50 to 100": 31, "100 to 150": 5, "150 to 200": 3, "200 to 250": 4, "250 to 300": 5, "300 to 350": 1, "350 to 400": 0, "400 to 450": 3, "over 450": 5}, "percent_of_heat_by_branch": {"1": 24, "2": 17, "3": 16, "4": 5, "5": 4, "6": 3, "7 to 54": 30}, "modes_that_carry_the_most_heat": [{"branch": 1, "at": "q = (1/9, 0, 1/5)", "equivalent_wavevectors": 12, "frequency_cm-1": 25, "speed_km_per_s": 2.3, "lifetime_ps": 31, "percent_of_heat": 6.5}, {"branch": 3, "at": "q = (1/9, 0, 0)", "equivalent_wavevectors": 6, "frequency_cm-1": 42, "speed_km_per_s": 4.7, "lifetime_ps": 10, "percent_of_heat": 5.5}, {"branch": 2, "at": "q = (1/9, 0, 1/5)", "equivalent_wavevectors": 12, "frequency_cm-1": 30, "speed_km_per_s": 2.7, "lifetime_ps": 14, "percent_of_heat": 3.9}, {"branch": 1, "at": "q = (1/9, 0, 0)", "equivalent_wavevectors": 6, "frequency_cm-1": 20, "speed_km_per_s": 2.3, "lifetime_ps": 30, "percent_of_heat": 3.7}, {"branch": 3, "at": "q = (1/9, 0, 1/5)", "equivalent_wavevectors": 12, "frequency_cm-1": 50, "speed_km_per_s": 4.0, "lifetime_ps": 5.5, "percent_of_heat": 3.4}, {"branch": 1, "at": "q = (1/9, 0, 2/5)", "equivalent_wavevectors": 12, "frequency_cm-1": 35, "speed_km_per_s": 2.1, "lifetime_ps": 20, "percent_of_heat": 2.9}, {"branch": 2, "at": "q = (1/9, 0, 0)", "equivalent_wavevectors": 6, "frequency_cm-1": 25, "speed_km_per_s": 2.9, "lifetime_ps": 11, "percent_of_heat": 2.2}, {"branch": 3, "at": "q = (0, 0, 1/5)", "equivalent_wavevectors": 2, "frequency_cm-1": 27, "speed_km_per_s": 3.9, "lifetime_ps": 18, "percent_of_heat": 1.9}], "heat_capacity_weighted_anharmonic_linewidth_percent_of_frequency": 2.4, "cubic_forces_at_classical_thermal_displacements_percent_of_harmonic": 16, "four_phonon_percent_of_heat_carrying_phonons_scattering": 12, "tunnelling_percent_of_conductivity": 14}, "structure": {"cell": {"a": 5.291, "c": 9.725}, "sites": [["Bi", "2b", 0, 0, 0], ["Sc", "2c", "1/3", "2/3", 0.25], ["Ir", "2d", "2/3", "1/3", 0.25], ["O", "12i", 0.0223, 0.3736, 0.6384]], "relaxed_in": "r²SCAN", "starting_structure": "a calculated one from the Alexandria database"}, "ground_state": {"method": "r²SCAN", "program": "dft", "energy_above_hull_meV_per_atom": 39, "magnetic_order": "antiferromagnetic"}, "notes_on_the_results": {"notes": ["The forces are those of the antiferromagnetic state that was calculated, at 0 K. Its spins then have less symmetry than the crystal, so the fit averages the force constants over their domains, and misses the harmonic forces by 2.5%. Heat that the spins carry is left out, and so is their scattering of phonons. That scattering would lower the lattice's part, above all where the spins are disordered.", "The conductivity would be 12% higher without four-phonon scattering, and unchanged in the relaxation-time approximation.", "Our own correction for the longest sound waves, which phono3py's mesh samples poorly, gives 10% of the conductivity.", "The grains' walls are taken to scatter every phonon. The conductivity in grains includes 0.33 W/(m K) of tunnelling, which was calculated again with the walls' scattering added to the modes' widths. The values by axis within one grain include tunnelling.", "Tunnelling isn't calculated again for the mean values without four-phonon scattering and with one isotope of each element, but is held at 0.33 W/(m K).", "By the fitted force constants, the lowest optical mode at Γ is 73 cm⁻¹, moving the atoms mostly perpendicular to c, with 99% of its kinetic energy on Bi; and the lowest mode of the waves that double the cell, at M, is 32 cm⁻¹, with 65% of its kinetic energy on Bi, 16% on Sc and 15% on O. Under 40 cm⁻¹ the fit can be off by tens of cm⁻¹, and can hide a weak instability. A mode can be low because its atoms are heavy, so these shares needn't show which atom is held most loosely.", "A separate calculation of its harmonic spectrum, by frozen waves, found no imaginary mode at its own wavevectors.", "The remaining notes are on the crystal's structure and ground state.", "Without a U, the gap in r²SCAN of a compound with moments on an open d shell can be several times too narrow."]}, "run_times": {"this_property": ["Drawing of randomly displaced supercells: 3 s on 4 vCPUs (AMD EPYC).", "r²SCAN single point, 42 runs (spin-polarised): from 1.8 min (108 atoms, 18 k-points) to 5.8 min (144 atoms, 18 k-points) on 16 vCPUs (AMD EPYC), summing to 2.6 h.", "r²SCAN single point, 2 runs (180 atoms, 32 k-points, spin-polarised): 6.0 to 6.5 min each on 32 vCPUs (AMD EPYC).", "phono3py and FourPhonon, phonon Boltzmann transport with three-phonon scattering and randomly sampled four-phonon processes, after a fit of force constants to given forces (18 atoms, 405 three-phonon q-points): 5.1 min on 16 vCPUs (AMD EPYC).", "Together these used 50 vCPU-hours."]}}